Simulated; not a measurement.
{"property": "capture of carriers at a defect's level", "host": "zinc-blende GaAs", "formula": "GaAs", "space_group": "F-43m", "defect": "Si on a site of As next to a vacancy of As", "symbol": "Si_As–v_As", "level": "(+1/0)", "series": ["Capture at the levels of Si_As–v_As in zinc-blende GaAs", "Capture at the (+1/0) level of Si_As in zinc-blende GaAs, alone and with a neighbouring defect", "Capture at the (+1/0) level of v_As in zinc-blende GaAs, alone and with a neighbouring defect"], "method": "Every value is calculated by DFT, and not measured, in our plane-wave PAW DFT code. Each is under its method's name: the screened hybrid HSE06; DD-r²SCAN, which is r²SCAN with a share of 1/ε∞ = 0.086 of unscreened exact exchange; the middle-range hybrid HISS; or plain r²SCAN, whose gap is too narrow. The cell has 216 sites, on r²SCAN's lattice, with one mean-value k-point and smooth cutoffs centred on 300 eV (HSE06 and HISS) and 360 eV (DD-r²SCAN and r²SCAN). The defect's runs and the band edges take large frozen cores for As. Each charge's start came from a search of many sites, shapes and spins in r²SCAN and HSE06, on an earlier build. HSE06 relaxed those starts. To find two states that a downhill path joins, one charge's structure is then given the other charge and relaxed. Each method relaxed both states at those spins, and followed each along the line through the minima, with closed shells kept unpolarised. Lower electronic states were searched for at both minima's structures, and not at the other points. The points take a looser SCF tolerance than the default, which moved a test's energy by under 0.2 meV. Where the carrier leaves its orbital on the defect, the difference of the two curves is extended as a straight line. Levels have Kumagai and Oba's correction (Phys. Rev. B 89, 195205), and count from that method's own band edges. The ions beyond the cell are added, as a second vibration that a point charge displaces, to the relaxation energies, Huang–Rhys factors, light, barriers and cross-sections. Cross-sections follow Alkauskas, Yan and Van de Walle (Phys. Rev. B 90, 075202), on each method's anharmonic curves. All take HSE06's electron–phonon coupling with the bands within 26 meV of the edge, uncorrected for the cell's charge, and a point charge's Sommerfeld factor at HSE06's harmonic mean mass. That analysis is by our own code. There is no spin–orbit coupling, dispersion term, vibrational entropy or narrowing of the gap by vibrations.", "lab_check": {"result": "This kind missed most of the marks that were set before it was compared with measurements. Only its levels passed. The figures are HSE06's, mostly for Si, Ge and GaN, and no gate oxide or silicon nitride was checked.", "levels": "Passed in HSE06 and DD-r²SCAN, and missed in the other two. 55 of 57 were found, and missed by 0.13 eV on average (10% of the gap), and by up to 0.67. DD-r²SCAN's missed by 0.13, HISS's by 0.18 and r²SCAN's by 0.28. Differences within a host missed by 0.14 eV, which is 90% of their mean size, though those over 0.2 eV had the right sign in 93% of pairs. The only three in oxides (Ga₂O₃ and ZnO) were all about 0.4 eV too shallow (34 to 71% of their depth). HSE06's gaps of GaN and AlN are 8% too narrow, and the other hybrids' 5 to 16% too wide. Oxides' gaps may be further off.", "relaxation_energies": "Missed. 20 were too large by 0.17 eV on average (53% of the measured mean), as an offset and not a factor, and the other hybrids' were larger still. In GaN about 0.07 eV of that comes from how the measured ones are defined. Changes within a host were good to 28%, and those over 0.1 eV had the right sign in 96% of pairs. Ten phonon energies were 37% too low, largely as they leave out the ions beyond the cell.", "light": "Missed. All 16 energies were too low, by 0.45 eV on average (17%; DD-r²SCAN's missed by 12% and HISS's by 11%) and by up to 1.3 in ZnO, though changes over 0.2 eV within a host all had the right sign. Ten widths in GaN were within 11% on average, but their order was unreliable.", "cross_sections": "Missed badly. 30 of 44 got a value. The 16 that release under three times their relaxation energy were off by a median factor of 10, and by up to 10⁵. The other 14 were off by a median factor of about 6,000, and by up to 10¹⁰ or more, nearly all too low, as were all 7 at attractive centres.", "barriers": "Missed. The cross-sections' own had a value for only 11, which missed by 0.02 eV on average, or as much as their size. Of the 16 classical barriers on the curves, 8 were under 0.1 eV, and the rest were 0.12 to 2.3 eV. So a high barrier or a small cross-section here doesn't show that the real capture is slow."}, "known_error": "A random sample, of 69 levels of 25 defects, was repeated in HSE06 in a cell about twice as large, at one k-point. In gaps over 2 eV the levels moved by 0.3% of the gap on average, the relaxation energies by 1.5% of their mean and the barriers by 5% of theirs. In narrower gaps those were 1.3%, 7% and 27%, the last mostly in a few cases. Cross-sections typically moved under twofold, but at worst by over 10⁵ (in Ge). By the later, fuller set of those repeats, about one in nine distances between the minima, and one in seven Huang–Rhys factors, moved by 10% or more. Searching 26 crossings in all coordinates changed their barriers by about 20% of their mean, and lowered 5 by over 0.1 eV. In a small cell, VASP's HSE06 repeated 172 sums of the two relaxation energies to 0.3% of their mean in the wider gaps, and to 0.5% in the narrower. In one more it ended in another electronic state, and was 55% higher. A barrier that rests on an extended curve is rough. Searching 61 defects again, with three times the random moves, found a lower state at 7 of their 183 stable charges (4%).", "definitions": "Q is the mass-weighted distance along the straight line from the higher charge's minimum (x = 0) to the lower's (x = 1). A charge's relaxation energy is its energy at the other's structure above its own minimum. Its phonon energy is from the cell's curvature along Q about that minimum, and its Huang–Rhys factor counts the phonons in its relaxation. A barrier on the curves is the least classical energy at which the two states meet, with the carrier at its band's edge. Tunnelling or a crossing off the line can make a real activation energy far lower, and a repulsive centre's field adds to it. Marcus's is (released − λ)²/4λ, for the mean relaxation energy λ, where the two are within twofold. A capture is inverted if it releases more than the final charge's relaxation energy. Light's energies are vertical ones, between the level and that band's edge. They're given where they lie in the gap and both charges keep the carrier on the defect, and don't show that it glows. A width is at half height, for a Gaussian. It takes one vibration along the line for all those in the cell, and so is narrower than they would give wherever soft and stiff ones both take part. A cross-section is for direct capture by many phonons alone, into one final structure, and is the coefficient over √(3kT/m), with the density-of-states mass. It leaves out capture through excited or hydrogen-like states, other vibrations, Auger capture and light, so a real one can be far larger. The carrier is taken to be in its band, though many oxides trap holes by themselves. A host's atom between the sites, with an empty site beside it, has sometimes just swung aside by about 1 Å, with its bonds whole. A small v is a vacancy.", "notes_with_values_in_HSE06_unless_they_name_another_method": ["Some of these results are doubtful; see the notes after them."], "band_gap_eV": {"HSE06": 1.35, "DD-r²SCAN": 1.35, "HISS": 1.72, "r²SCAN": 0.96}, "level_above_valence_band_eV": {"HSE06": 0.1, "DD-r²SCAN": 0.15, "HISS": 0.42, "r²SCAN": -0.09}, "distance_between_the_minima_u½Å": {"HSE06": 9.37, "DD-r²SCAN": 9.24, "HISS": 9.16, "r²SCAN": 9.01}, "longest_move_of_an_atom_Å": {"HSE06": 0.83, "DD-r²SCAN": 0.83, "HISS": 0.82, "r²SCAN": 0.8}, "part_of_each_relaxation_energy_from_ions_beyond_the_cell_eV": 0.01, "states": [{"charge": 1, "net_spin_μB": 1, "structure_in_HSE06": "One Si lies on a 4-fold site of As, with 4 Ga at 2.35 to 2.42 Å. A 4-fold site of As is empty, 4.00 Å from the Si.", "relaxation_is_a_rough_one_from_an_extended_curve_in": "HSE06, DD-r²SCAN, HISS and r²SCAN", "relaxation_energy_eV": {"HSE06": 0.73, "DD-r²SCAN": 0.72, "HISS": 0.89, "r²SCAN": 0.6}, "phonon_energy_meV": {"HSE06": 10, "DD-r²SCAN": 10, "HISS": 11, "r²SCAN": 9}, "Huang_Rhys_factor": {"HSE06": 76.0, "DD-r²SCAN": 73.0, "HISS": 83.0, "r²SCAN": 65.0}}, {"charge": 0, "net_spin_μB": 0, "structure_in_HSE06": "One Si lies on a 4-fold site of As, with 4 Ga at 2.35 to 2.41 Å. A 4-fold site of As is empty, 4.02 Å from the Si.", "relaxation_energy_eV": {"HSE06": 0.66, "DD-r²SCAN": 0.62, "HISS": 0.61, "r²SCAN": 0.6}, "phonon_energy_meV": {"HSE06": 12, "DD-r²SCAN": 11, "HISS": 11, "r²SCAN": 11}, "Huang_Rhys_factor": {"HSE06": 55.0, "DD-r²SCAN": 54.0, "HISS": 54.0, "r²SCAN": 53.0}}], "electron_capture": {"reaction": "Si_As–v_As(+1) + e⁻ → Si_As–v_As(0)", "centre": "attractive", "energy_released_eV": {"HSE06": 1.25, "DD-r²SCAN": 1.2, "HISS": 1.3, "r²SCAN": 1.05}, "barrier_on_the_curves_eV": {"HSE06": "not found, as the level stops moving", "DD-r²SCAN": "not found, as the level stops moving", "HISS": "not found, as the level stops moving", "r²SCAN": 0.47}, "Marcus's_barrier_eV": {"HSE06": 0.11, "DD-r²SCAN": 0.1, "HISS": 0.1, "r²SCAN": 0.09}, "emitted_light_eV": {"HSE06": 0.59, "DD-r²SCAN": 0.58, "HISS": 0.69, "r²SCAN": 0.46}, "its_width_at_0_K_eV": {"HSE06": 0.13, "DD-r²SCAN": 0.13, "HISS": 0.13, "r²SCAN": 0.13}, "doubts_on_the_cross_section": "An attractive centre often captures much faster through its hydrogen-like states.", "direct_multiphonon_cross_section_at_300_K_cm²": {"r²SCAN": 6.2e-20}, "in_HSE06": {"coupling_eV_per_u½Å": 0.0097, "coupling_taken_at": "Si_As–v_As(+1)", "Sommerfeld_factor_at_300_K": 3.2}}, "hole_capture": {"reaction": "Si_As–v_As(0) + h⁺ → Si_As–v_As(+1)", "centre": "neutral", "energy_released_eV": {"HSE06": 0.1, "DD-r²SCAN": 0.15, "HISS": 0.42, "r²SCAN": -0.09}, "barrier_rests_on_an_extended_curve_in": "DD-r²SCAN", "barrier_on_the_curves_eV": {"HSE06": 0.17, "DD-r²SCAN": 0.14, "HISS": 0.07, "r²SCAN": 0.23}, "Marcus's_barrier_eV": {"HSE06": 0.13, "DD-r²SCAN": 0.1, "HISS": 0.04, "r²SCAN": 0.2}, "absorbed_light_that_frees_the_carrier_eV": {"HSE06": 0.76, "DD-r²SCAN": 0.77, "HISS": 1.02, "r²SCAN": 0.5}, "direct_multiphonon_cross_section_at_300_K_cm²": {"HSE06": 7.3e-18, "DD-r²SCAN": 2.8e-17, "HISS": 4.3e-16, "r²SCAN": 4.1e-19}, "its_range_among_the_hybrids_in_decades": 1.8, "in_HSE06": {"coupling_eV_per_u½Å": 0.0048, "coupling_taken_at": "Si_As–v_As(+1)", "Sommerfeld_factor_at_300_K": 1.0, "coefficient_at_300_K_cm³_per_s": 1.1e-10, "cross_section_cm²": {"150 K": 2.2e-20, "450 K": 4.5e-17}, "its_activation_energy_near_300_K_eV": 0.14}}, "agreement_between_methods": {"the_level_lies": {"in the gap's lower half": "HSE06, DD-r²SCAN and HISS", "outside the gap": "r²SCAN"}, "the_electron's_capture_is": {"inverted": "HSE06, DD-r²SCAN, HISS and r²SCAN"}, "the_hole's_capture_is": {"not inverted": "HSE06, DD-r²SCAN, HISS and r²SCAN"}, "range_of_λ_among_the_hybrids_as_percent_of_its_mean": 11}, "atoms_in_HSE06": {"orbital_that_takes_the_carrier": "By Löwdin's projections at x = 0.43 and one k-point, which can make like atoms differ, it has 30% on Ga5 (mostly p), 18% on Ga6 (mostly p), 6% on Ga1 (mostly p) and 5% on Ga7 (mostly p), and 13% on the half of the atoms that is furthest from the defect.", "bonds_and_near_distances_that_change_most_Å_from_+1_to_0": ["Ga5–Ga6 4.296 → 3.006", "Ga6–Ga1 4.612 → 4.053", "Ga7–Ga6 4.666 → 4.127", "Ga6–As1 2.405 → 2.589", "Ga5–As2 2.454 → 2.616", "Ga6–As5 2.404 → 2.498", "Ga6–As6 2.404 → 2.494", "Ga5–As3 2.454 → 2.508", "Ga5–As4 2.453 → 2.503"], "shortest_distances_between_a_vacancy's_neighbours_Å": ["Ga–Ga 4.30 → 3.01 (4.01 in the perfect crystal)", "Ga–Ga 4.32 → 4.06 (4.01 in the perfect crystal)", "Ga–Ga 4.34 → 4.11 (4.01 in the perfect crystal)", "Ga–Ga 4.61 → 4.05 (4.01 in the perfect crystal)", "Ga–Ga 4.67 → 4.13 (4.01 in the perfect crystal)", "Ga–Ga 4.65 → 4.66 (4.01 in the perfect crystal)"], "columns": "atom | place at x = 0, in Å from the defect's middle | move to x = 1, in Å | moments at x = 0 and 1, in μB | Bader charges likewise", "nearest_atoms": ["Si1 | 1.42 -0.03 -1.42 | 0.01 0.00 -0.01 | 0.01 0.00 | -0.25 -0.26", "Ga1 | 0.24 1.63 -0.24 | -0.01 -0.01 -0.02 | 0.07 0.00 | 0.50 0.51", "Ga2 | 0.04 -1.34 -2.84 | -0.04 -0.02 0.06 | 0.00 0.00 | 0.66 0.66", "Ga3 | 2.84 -1.33 -0.03 | 0.00 0.01 0.00 | 0.00 0.00 | 0.66 0.65", "Ga4 | 2.78 1.42 -2.78 | 0.01 0.00 -0.01 | 0.00 0.00 | 0.65 0.65", "Ga5 | -2.82 1.43 2.81 | 0.06 -0.36 -0.36 | 0.35 0.00 | 0.53 0.51", "Ga6 | -3.06 -1.60 -0.22 | 0.29 0.55 0.55 | 0.09 0.00 | 0.71 0.54", "Ga7 | 0.24 -1.63 3.08 | 0.01 -0.02 0.00 | 0.07 0.00 | 0.73 0.75", "As1 | -1.38 -2.82 -1.45 | -0.09 0.18 0.18 | 0.00 0.00 | -0.80 -0.78", "As2 | -1.40 2.85 4.23 | -0.07 -0.17 -0.17 | 0.04 0.00 | -0.80 -0.78", "As3 | -4.23 0.02 4.23 | 0.01 -0.01 -0.05 | 0.05 0.00 | -0.80 -0.80", "As4 | -4.24 2.86 1.40 | 0.01 -0.05 0.00 | 0.05 0.00 | -0.80 -0.81", "As5 | -4.27 -2.82 1.46 | 0.04 0.08 -0.03 | 0.01 0.00 | -0.80 -0.80", "As6 | -4.27 0.08 -1.44 | 0.04 -0.03 0.07 | 0.01 0.00 | -0.80 -0.81"]}, "curves_in_HSE06": {"columns": "x | Q in u½Å | the cell's energy in eV above its own minimum, of Si_As–v_As(+1) | of Si_As–v_As(0). Brackets mark a point that the curve leaves out, as one charge's electrons are changing their state there or before it, and a dash one that wasn't obtained.", "points": ["-1.45 | -13.59 | 2.300 | –", "-1.09 | -10.19 | 1.358 | (2.434)", "-0.73 | -6.80 | 0.592 | 1.670", "-0.36 | -3.40 | 0.139 | 1.073", "0.00 | 0.00 | 0.000 | 0.647", "0.14 | 1.34 | 0.019 | 0.511", "0.29 | 2.68 | 0.071 | 0.387", "0.43 | 4.02 | 0.154 | 0.273", "0.57 | 5.35 | 0.261 | 0.172", "0.71 | 6.69 | (0.341) | 0.086", "0.86 | 8.03 | (0.288) | 0.025", "1.00 | 9.37 | (0.262) | 0.000", "1.35 | 12.68 | (0.526) | 0.269", "1.50 | 14.04 | (0.916) | 0.661", "1.66 | 15.54 | (1.746) | 1.491", "1.79 | 16.76 | (2.963) | 2.709"]}, "host_crystal": {"primitive_cell_Å": ["2.8340 -2.8341 0.0000", "-2.8340 0.0000 -2.8340", "2.8340 2.8341 0.0000"], "supercell_matrix": [[3, 6, 3], [3, 0, 3], [3, 0, -3]], "nearest_image_Å": 17, "means_over_directions_in_r²SCAN": {"optical_permittivity": 11.67, "static_permittivity": 13.6, "mean_longitudinal_optical_phonon_meV": 36}, "masses_of_one_band_and_valley_in_HSE06": {"electron": {"density_of_states": 0.061, "harmonic_mean": 0.061}, "hole": {"density_of_states": 0.58, "harmonic_mean": 0.13}}}, "notes_on_the_results": {"notes_with_values_in_HSE06_unless_they_name_another_method": ["Si_As–v_As(+1) is never the lowest charge (a negative U), by at least 0.18 eV: +2 and 0 are equal at 0.27 eV from the valence band's edge.", "When the lowest Si_As–v_As(0) was given a hole, a carrier stayed spread over the cell as it relaxed.", "In HSE06, DD-r²SCAN and HISS the level stops moving along the line before it reaches the conduction band. An excited state, which an extended curve may follow, or other motions could still take it there, so this doesn't show that electrons are captured slowly.", "In HSE06, DD-r²SCAN, HISS and r²SCAN an atom moves by over 0.6 Å, so one straight vibration describes the change only roughly.", "In r²SCAN the level lies outside the gap, so one of the two charges would give up its carrier to a band.", "In this host bonds that should be equal can come out slightly unequal. "]}, "run_times": ["HSE06 relaxation and search for lower electronic states in our DFT code, 4 runs (215 atoms): 24 to 39 s each on one H100.", "HSE06 in our DFT code: both charges' relaxations, the points of both curves, and the searches for lower electronic states (215 atoms): 292 s on one H100.", "HSE06 relaxation of the perfect supercell, and band edges in the primitive cell, in our DFT code (216 atoms): 13 s on one H200.", "HSE06 electron–phonon couplings with the band edges in our DFT code (215 atoms): 120 s on one H100.", "DD-r²SCAN in our DFT code: both charges' relaxations, the points of both curves, and the searches for lower electronic states (215 atoms): 416 s on one H100.", "DD-r²SCAN relaxation of the perfect supercell, and band edges in the primitive cell, in our DFT code (216 atoms): 17 s on one H100.", "HISS in our DFT code: both charges' relaxations, the points of both curves, and the searches for lower electronic states (215 atoms): 351 s on one H100.", "HISS relaxation of the perfect supercell, and band edges in the primitive cell, in our DFT code (216 atoms): 24 s on one H100.", "r²SCAN in our DFT code: both charges' relaxations, the points of both curves, and the searches for lower electronic states (215 atoms): 2,549 s on 32 vCPUs (AMD EPYC 9755).", "r²SCAN relaxation of the perfect supercell, and band edges in the primitive cell, in our DFT code (216 atoms): 34 s on 32 vCPUs (AMD EPYC)."]}